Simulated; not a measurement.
{"formula": "Y3RhPd2In2Sn", "space_group": "Amm2", "property": "Bader charges", "method": {"name": "r²SCAN, with Bader's analysis of the density", "program": "our DFT code", "known_error": "In our tests on over 100 crystals, our DFT code's and VASP's mean charges of an element differed by 0.01 e in the median, and by about 0.3 e at most, in perchlorates, where our DFT code's match a calculation with all the electrons."}, "notes": ["A Bader charge is not an oxidation state: in a salt it's usually smaller, and in an alloy it also counts how the atoms share the space.", "Our own script averages the atoms' charges, and gives any maximum of the density on a bond between two like atoms of a non-metal or metalloid to those atoms.", "Electrons between the atoms, as in an electride, count as an atom's unless the density has a maximum there.", "The values leave out spin–orbit coupling."], "values": {"mean_charges_e": {"Y": 1.68, "Rh": -1.25, "Pd": -1.53, "In": -0.22, "Sn": -0.31}, "mean_basin_volumes_Å3": {"Y": 15.8, "Rh": 22.3, "Pd": 26.4, "In": 23.4, "Sn": 24.5}}, "structure": {"cell": {"a": 3.797, "b": 13.293, "c": 7.672}, "sites": [["Y", "2a", 0, 0, 0], ["Y", "4d", 0, 0.2014, 0.3955], ["Rh", "2a", 0, 0, 0.5891], ["Pd", "4e", 0.5, 0.1661, 0.0991], ["In", "4e", 0.5, 0.1294, 0.7279], ["Sn", "2b", 0.5, 0, 0.3391]], "relaxed_in": "r²SCAN", "starting_structure": "a calculated one from the Open Quantum Materials Database"}, "ground_state": {"method": "r²SCAN", "program": "our DFT code", "energy_above_hull_meV_per_atom": 6, "magnetic_order": "none"}, "run_times": {"this_property": ["Our DFT code, r²SCAN single point with Bader charges (9 atoms, 480 k-points): 52 s on 4 vCPUs (AMD EPYC)."]}}